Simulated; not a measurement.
{"formula": "InAlP2", "space_group": "P-4m2", "property": "self-trapping of a carrier as a small polaron", "of": {"carrier": "electron"}, "method": {"name": "r²SCAN supercell at one k-point, searched from several distortions in PBEsol, with the carrier's self-interaction avoided by taking its energy from an orbital of the distorted, neutral cell and its forces from a run with a twentieth of it", "program": "VASP 6.6.1, with our DFT code for the permittivities", "known_error": "In 34 cases in oxides and halides, of which only three were free holes, it agreed with measurement on whether a carrier traps itself."}, "notes": ["A starting distortion around a single atom was calculated for In and Al, and for no other element.", "The remaining notes are on the crystal's structure and ground state.", "The gap in r²SCAN is typically 20 to 30% too narrow, by our tests."], "caution": "The crystal's structure or ground state is in some doubt; see the notes after the results.", "values": {"trapping_energy_eV": 0.0}, "structure": {"cell": {"a": 4.017, "c": 5.693}, "sites": [["In", "1a", 0, 0, 0], ["Al", "1c", 0.5, 0.5, 0.5], ["P", "2g", 0, 0.5, 0.2725]], "relaxed_in": "r²SCAN", "starting_structure": "a calculated one, made by putting other elements into a structure from the Materials Project or the Crystallography Open Database and relaxing it with the learned potential PET-OMat"}, "ground_state": {"method": "r²SCAN", "program": "our DFT code", "energy_above_hull_meV_per_atom": 14, "magnetic_order": "none"}, "notes_on_the_results": {"notes": ["The supercell has 48 atoms, and its images lie 10.6 Å apart. In that cell, at one mean-value k-point, away from Γ, VASP relaxed three starting distortions with PBEsol, in which none bound the electron, and then the likeliest of them with r²SCAN. In r²SCAN, at that k-point, the undistorted cell's lowest empty orbital is 51% on In, 27% on P and 23% on Al, counting only what lies within spheres about the atoms, which would miss much of it if it is s-like.", "No self-trapped electron was found. From the likeliest starting structure it spread too far to count as localised in both functionals, even when the forces that it exerts on the atoms were artificially increased. So the trapping energy is given as 0. A large polaron, wider than the cell, isn't ruled out.", "The remaining notes are on the crystal's structure and ground state.", "Another structure of this formula, one from Alexandria in space group I-42d, lies 14 meV per atom below the crystal."]}, "run_times": {"this_property": ["Our DFT code, r²SCAN single point (4 atoms, 96 k-points): 8 s on 4 vCPUs (Intel Xeon Platinum 8259CL).", "Our DFT code, r²SCAN DFPT Γ-point phonons, permittivity and Born charges with their ground state (4 atoms, 150 k-points, 700-point k-mesh for the density and further k-points of its own for the field's response): 51 s on 4 vCPUs (Intel Xeon).", "pydefect, finite-size charge corrections: 2 s on 4 vCPUs (AMD EPYC)."]}}